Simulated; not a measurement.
{"formula": "NaUI6", "space_group": "C2", "property": "refractive index and optical absorption", "method": {"name": "r²SCAN+U by independent particles, moved to HSE06's gap, without excitons, local fields, phonons or spin–orbit coupling", "program": "dft", "known_error": "We have no test on magnets, and in our tests on 54 other crystals with direct gaps over 1.2 eV, it missed the refractive index measured below the gap by 3% on average."}, "notes": ["In a magnet one shift for all transitions is crude, and those within an ion's own shell, which colour many such crystals, are missing. With uranium, spin–orbit coupling could lower the edge by anything from almost nothing to about 1.2 eV, and no value from this spectrum is corrected for that. If p, d or f levels of uranium and I form a band edge, spin–orbit coupling mixes them, which can brighten a weak or forbidden transition, though not one that parity forbids, and can shrink the spread between polarisations. r²SCAN+U misplaces the f levels of uranium, so the transitions from or to them are unreliable.", "Spin–orbit coupling, which is left out, splits a partly filled f shell, and may change the gap and this spectrum markedly.", "The onsets share the error of HSE06's gap. We have no test on such magnets, and in our tests on four magnetic dioxides of actinides HSE06 missed the measured gap by 0.3 eV on average.", "The remaining notes are on the crystal's structure and ground state.", "The ground state's moments on uranium are the spins alone, without the orbital moments that spin–orbit coupling brings. The real moments on uranium, and their order, may be quite different, or they may vanish.", "In our tests on UO₂, CeO₂ and CeF₃, the gap in r²SCAN+U was about 1 to 3 eV too narrow (against the measured gaps in Chen and Kaltsoyannis, J. Phys. Chem. C 126, 11426, 2022; Lukens et al., Chemical Science, 2023; and Itoh et al., Journal of Luminescence, 2009).", "r²SCAN+U can choose the wrong magnetic order, or give one to a crystal that really has none."], "caution": "The crystal's structure or ground state is in some doubt; see the notes after the results.", "values": {"refractive_index_at_long_wavelengths": 2.13, "electronic_permittivity": 4.55, "refractive_index_at_589_nm": 2.22, "refractive_index_at_589_nm_by_polarisation": {"at 41° from a": 2.01, "along b": 2.2, "at 21° from c": 2.42}, "birefringence_at_long_wavelengths": 0.004, "birefringence_at_589_nm": 0.411, "abbe_number": null, "onset_of_direct_absorption_at_1_per_μm_eV": 1.85, "onset_above_band_gap_eV": 0.1, "onset_of_direct_absorption_at_10_per_μm_eV": 1.98, "direct_absorption_at_589_nm_per_μm": 13, "efficiency_of_an_ideal_solar_cell_0.5_μm_thick_by_direct_absorption_percent": 24.6}, "structure": {"cell": {"a": 7.672, "b": 13.221, "c": 7.646, "beta": 110.25}, "sites": [["Na", "2a", 0, 0, 0], ["U", "2b", 0, 0.168, 0.5], ["I", "4c", 0.2339, 0.3234, 0.7419], ["I", "4c", 0.2388, 0.0097, 0.737], ["I", "4c", 0.2411, 0.1693, 0.2736]], "relaxed_in": "r²SCAN+U (U = 1 eV on uranium)", "starting_structure": "a calculated one, made by putting other elements into a structure from the Materials Project or the Crystallography Open Database and relaxing it with the learned potential PET-OMat"}, "ground_state": {"method": "r²SCAN+U", "program": "dft", "energy_above_hull_meV_per_atom": 35, "magnetic_order": "antiferromagnetic"}, "notes_on_the_results": {"notes": ["Every transition is moved up by 0.73 eV, which makes the least direct gap 1.79 eV, as in HSE06. The band gap in HSE06 is 1.75 eV, and without phonons nothing is absorbed between the two.", "The transition across r²SCAN+U's least direct gap is forbidden or nearly so: its Kane energy 2|p|²/m is under 0.01 eV. No transition at that point up to 3.0 eV higher has a mean Kane energy of 1 eV.", "Some polarisation reaches 1 per μm at 1.84 eV, and at 1.92 eV all of them do, a spread of 0.08 eV. The first polarisation lies along b and the last at 31° from c, 90° apart.", "Up to 9 eV, the mean ε₂, smoothed by 0.1 eV, has 6 peaks, of which the lowest in energy and the most prominent are 2.5 at 2.1 eV, 2.7 at 2.7 eV, 2.9 at 4.6 eV and 4.7 at 5.2 eV.", "Light of 589 nm lies above the direct gap, so the index there is the real part of a complex one, which we haven't tested and which can change fast with the wavelength. The mean index doesn't rise from 656 nm to 486, where it is 2.70 and 2.46, so it has no Abbe number.", "Sunlight (AM1.5G) offers 21.0 mA/cm² above the band gap of 1.75 eV, of which a film 500 nm thick on a mirror, with no reflection at its front, absorbs 18.4. With only the radiative loss of a perfect absorber with that gap, a film's efficiency would be 24.6%.", "The remaining notes are on the crystal's structure and ground state.", "Another structure of this formula, one built by analogy with a form of BaUI₆, in space group C2/c, lies 17 meV per atom below the crystal."]}, "run_times": {"this_property": ["HSE06 single point with band energies, 2 runs (16 atoms, 12 k-points, bands at 4 k-points, spin-polarised): 11 to 17 min each on 32 vCPUs (Intel Xeon).", "PBEsol+U single point, 2 runs (16 atoms, 4 k-points, spin-polarised): 21 to 54 s each on 4 vCPUs (Intel Xeon).", "PBEsol+U search for the lowest filling of the orbitals (16 atoms, 4 k-points, spin-polarised, light settings): 15 min on 4 vCPUs (Intel Xeon).", "r²SCAN+U single point with independent-particle optics, 2 runs (16 atoms, 75 k-points, spin-polarised): 2.9 min (1 k-point for the optics, 54 empty bands) and 79 min (143 empty bands, k·p interpolation between the k-points) on 16 vCPUs (Intel Xeon).", "Together these used 38 vCPU-hours."]}}